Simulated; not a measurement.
{"formula": "WMo3Te2Se6", "space_group": "P3m1", "property": "Seebeck coefficient against doping and temperature", "of": {"carriers": "electrons"}, "method": {"name": "Boltzmann equation at a constant relaxation time, on r²SCAN's bands with spin–orbit coupling and without rVV10", "program": "The DFT code and BoltzTraP2 26.3.1", "known_error": "In our tests on 18 doped crystals with gaps under 1 eV in r²SCAN, it missed 76 measured coefficients by 24 μV/K in the median, and nine in ten by under 100. Our checks add no k-points between the lines that a note describes, so a value can occasionally be off by several times what they show, above all where many bands cross near an edge, as in a supercell."}, "notes": ["The undoped values hang on the gap, and the coefficient above all on the assumption that electrons and holes have the same relaxation time. At 300 K they hold only for a perfect crystal, since a real one's defects can outnumber so few carriers.", "Each mass is that of one parabolic band with as many electrons and the same conductivity or Seebeck coefficient. Those are of the electrons alone, and count the undoped crystal's own among them.", "While one sign of carrier conducts, the coefficient depends on how the relaxation time changes with energy, and not on its length. The second set of values has scattering in proportion to the density of states, which in doped crystals missed measurements by more, nearly always falling short, and sometimes had the wrong sign.", "Doping only moves the Fermi level in the static crystal's bands, which is crude at 10²¹ per cm³. Phonon drag and polarons are left out, and whether the crystal can be so doped or so heated isn't calculated.", "The remaining notes are on the crystal's structure and ground state.", "Without spin–orbit coupling, a narrow gap in r²SCAN+rVV10 of a compound of Sb, Te, Hg or Tl can be too wide as well as too narrow."], "caution": "Some of these results are doubtful; see the notes after them.", "values": {"net_doping_per_cm3": [1e+18, 1e+19, 1e+20, 1e+21], "seebeck_coefficient_microvolt_per_K": {"300 K": [-541, -344, -155, -59], "600 K": [-434, -436, -249, -106], "900 K": [-162, -309, -306, -142]}, "seebeck_coefficient_with_scattering_by_density_of_states_microvolt_per_K": {"300 K": [-506, -310, -126, -10], "600 K": [-438, -377, -184, -30], "900 K": [-172, -277, -230, -61]}, "seebeck_coefficient_by_axis_microvolt_per_K": {"a": {"300 K": [-540, -343, -154, -58], "600 K": [-428, -432, -245, -102], "900 K": [-149, -299, -301, -137]}, "c": {"300 K": [-924, -722, -484, -70], "600 K": [-802, -626, -414, null], "900 K": [null, null, null, null]}}, "conductivity_over_relaxation_time_1e18_per_ohm_m_s": {"300 K": [0.037, 0.37, 3.5, 28], "600 K": [0.049, 0.32, 3.1, 26], "900 K": [0.37, 0.47, 2.7, 22]}, "conductivity_over_relaxation_time_by_axis_1e18_per_ohm_m_s": {"a": {"300 K": [0.055, 0.55, 5.3, 39], "600 K": [0.072, 0.48, 4.6, 36], "900 K": [0.53, 0.69, 3.9, 31]}, "c": {"300 K": [0.00023, 0.0024, 0.043, 4.5], "600 K": [0.0024, 0.019, 0.22, null], "900 K": [null, null, null, null]}}, "undoped_seebeck_coefficient_microvolt_per_K": {"300 K": -127, "600 K": -140, "900 K": -138}, "undoped_seebeck_coefficient_with_scattering_by_density_of_states_microvolt_per_K": {"300 K": -420, "600 K": -235, "900 K": -153}, "undoped_seebeck_coefficient_by_axis_microvolt_per_K": {"a": {"300 K": -126, "600 K": -131, "900 K": -126}, "c": {"300 K": -1540, "600 K": -862, "900 K": null}}, "undoped_conductivity_over_relaxation_time_1e18_per_ohm_m_s": {"300 K": 4.9e-05, "600 K": 0.034, "900 K": 0.36}, "undoped_conductivity_over_relaxation_time_by_axis_1e18_per_ohm_m_s": {"a": {"300 K": 7.3e-05, "600 K": 0.05, "900 K": 0.53}, "c": {"300 K": 1.7e-07, "600 K": 0.0011, "900 K": null}}, "undoped_carriers_of_each_sign_per_cm3": {"300 K": 740000000000000.0, "600 K": 6.3e+17, "900 K": 8.2e+18}, "fermi_level_above_the_conduction_band_bottom_eV": {"300 K": [-0.1, -0.04, 0.03, 0.2], "600 K": [-0.25, -0.14, -0.01, 0.18], "900 K": [-0.28, -0.24, -0.08, 0.15]}, "conductivity_mass_in_electron_masses": {"300 K": [0.76, 0.77, 0.8, 1.0], "600 K": [0.87, 0.87, 0.9, 1.1], "900 K": [1.0, 1.0, 1.1, 1.3]}, "seebeck_mass_in_electron_masses": {"300 K": [1.4, 1.4, 1.4, 2.0], "600 K": [1.5, 1.5, 1.6, 1.9], "900 K": [1.7, 1.7, 1.7, 1.9]}, "highest_power_factor_over_relaxation_time_1e10_W_per_m_K2_s": {"300 K": 9.7, "600 K": 29, "900 K": 45}, "doping_at_that_power_factor_per_cm3": {"300 K": 8e+20, "600 K": 8e+20, "900 K": 9e+20}, "seebeck_coefficient_at_that_power_factor_microvolt_per_K": {"300 K": -64, "600 K": -115, "900 K": -152}, "with_a_coefficient_of_at_least_100_microvolt_per_K": {"highest_power_factor_over_relaxation_time_1e10_W_per_m_K2_s": {"300 K": 8.5}, "doping_at_that_power_factor_per_cm3": {"300 K": 1e+20}, "seebeck_coefficient_at_that_power_factor_microvolt_per_K": {"300 K": -158}}, "gap_of_these_bands_eV": 0.6}, "structure": {"cell": {"a": 3.358, "c": 26.798}, "sites": [["W", "1a", 0, 0, 0], ["Mo", "1a", 0, 0, 0.4854], ["Mo", "1b", "1/3", "2/3", 0.243], ["Mo", "1b", "1/3", "2/3", 0.7423], ["Te", "1a", 0, 0, 0.6726], ["Te", "1a", 0, 0, 0.8119], ["Se", "1a", 0, 0, 0.1818], ["Se", "1a", 0, 0, 0.3042], ["Se", "1b", "1/3", "2/3", 0.0614], ["Se", "1b", "1/3", "2/3", 0.4243], ["Se", "1b", "1/3", "2/3", 0.5467], ["Se", "1b", "1/3", "2/3", 0.9386]], "relaxed_in": "r²SCAN+rVV10", "starting_structure": "a calculated one from the Alexandria database"}, "ground_state": {"method": "r²SCAN+rVV10", "program": "dft", "energy_above_hull_meV_per_atom": 25, "magnetic_order": "none"}, "notes_on_the_results": {"notes": ["The undoped crystal's own electrons and holes change the coefficient by 10 μV/K or more up to 10¹⁸ per cm³ at 600 K and up to 10¹⁹ at 900 K, and the second set's often at heavier doping and lower temperature too. Those values hang on the gap, and on giving electrons and holes the same relaxation time. r²SCAN usually makes a gap too narrow. HSE06 gives these bands a gap of 0.83 eV.", "The bands have a gap of 0.60 eV, against a gap of 0.62 eV without spin–orbit coupling.", "The sums count the calculated bands' states within 1.2 eV of the band edges, with BoltzTraP2's limit on the Fermi function's argument (fd._FD_XMAX) set to 60. For the second set, our script finds the mean squared velocity at each energy in bins of 0.005 meV, on up to eight randomly shifted k-meshes.", "BoltzTraP2 interpolated the bands from 755 k-points that symmetry leaves distinct, and misses further points near the edges by about 1 meV. The crystal's lattice planes lie up to 26.8 Å apart, so each k-point near a band edge was put on a line of 16 across the zone, at right angles to those planes. As a check, the sums were repeated with lines of half as many, and with a Fourier series that is smoother from one line to the next, each time with other random shifts. That changes the given tables of Seebeck coefficients and conductivities by 5% or less, with a coefficient's size taken as at least 86 μV/K and at most 500. Any that it changes by over 5%, or doesn't give, is null, as is an axis's coefficient wherever its conductivity is. So is any mass or power factor that rests on one, or itself changes by over 10%, or whose best doping isn't settled.", "The values without an axis are for grains of all orientations side by side. It can conduct under 5% as well along c as it does at best, so the coefficient there is of little use, and a few carriers of the other sign can set it.", "The highest power factor is sought among the dopings of 10¹⁷ to 10²¹ per cm³ that give the coefficient the carriers' own sign, and leave the Fermi level within 0.5 eV of the gap. At 300 K its coefficient is under 100 μV/K in size, so the carriers' own conduction of heat would leave a poor thermoelectric."]}, "run_times": {"this_property": ["r²SCAN single point, 2 runs (12 atoms): 11 s (49 k-points) and 27 s (225 k-points) on 4 vCPUs (AMD EPYC).", "r²SCAN single point with band energies (12 atoms, 144 k-points, bands at 66 k-points): 16 s on 16 vCPUs (AMD EPYC).", "r²SCAN single point with band energies (12 atoms, 144 k-points, bands at 19 k-points): 29 s on 4 vCPUs (AMD EPYC).", "r²SCAN+SOC single point with band energies, 3 runs (12 atoms, 144 k-points): from 18 s (bands at 27 k-points) to 1.8 min (bands at 72 k-points) on 16 vCPUs, summing to 2.5 min.", "r²SCAN+SOC single point with band energies, 4 runs (12 atoms, 144 k-points): from 2.4 min (bands at 165 k-points) to 4.2 min (bands at 164 k-points) on 16 vCPUs (Intel Xeon), summing to 12 min.", "BoltzTraP2, band interpolation and Boltzmann transport, 3 runs (12 atoms, 26 bands): from 34 s (383 irreducible k-points) to 2.5 min (755 irreducible k-points) on 4 vCPUs (AMD EPYC), summing to 4.8 min.", "Together these used 4.3 vCPU-hours."]}}